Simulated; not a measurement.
{"formula": "Y4SbPS2", "space_group": "P2/m", "property": "relaxed structure and formation energy", "method": {"name": "r²SCAN", "program": "dft", "known_error": "On compounds other than oxides and halides in our tests, it missed measured formation enthalpies by 0.06 eV per atom and volumes by 1.6% on average. Its competing phases and elements may have used any of our builds. Put on one zero, their energies agreed within 0.13 meV per atom in nine of ten, but about one magnetic run in fifty ended in another state."}, "notes": ["A learned potential took the relaxation's first steps, and DFT finished it. No distortion of lower symmetry was looked for, except any that an order of spins or orbitals brings, so the crystal may be unstable against one.", "The values with spin–orbit coupling rest on a further run, with no atom moved. All the others leave it out.", "The hull is built from a list of measured and predicted phases of these elements, in the same method. Most of those were relaxed by a learned potential and then loosely by DFT, which in a few left the potential's cell as it was.", "In our tests the cohesive energies of 22 transition metals missed by 0.4 eV per atom on average, and a compound carries its elements' errors in proportion.", "The states at the Fermi level are averaged over about 0.1 eV.", "A label such as Y1 counts that element's sites, in the structure's order.", "Our list of phases has no other structure of this formula, so none was compared."], "values": {"formation_energy_eV_per_atom": -1.931, "energy_above_hull_meV_per_atom": 65, "cohesive_energy_eV_per_atom": 5.47, "band_gap_eV": 0.0, "states_at_fermi_level_per_eV_per_atom": 0.35, "unenhanced_sommerfeld_coefficient_mJ_per_K2_per_mol_of_atoms": 0.82, "density_g_per_cm3": 5.0, "volume_Å3_per_atom": 23.76, "magnetic_order": "none", "formation_energy_with_spin_orbit_eV_per_atom": -1.931, "band_gap_with_spin_orbit_eV": 0.0, "states_at_fermi_level_with_spin_orbit_per_eV_per_atom": 0.35, "dimensions_of_bonding": 3, "is_polar": false, "nearest_neighbours_Å": {"Y–S": 2.78, "Y–P": 2.83, "Y–Sb": 2.96}, "neighbours": {"Y1": "3 S (1 at 2.79 and 2 at 2.92 Å), 2 P at 2.83 Å and 1 Sb at 2.96 Å", "Y2": "3 S (2 at 2.78 and 1 at 2.93 Å), 1 P at 2.83 Å and 2 Sb at 2.97 Å [YS₃P, with angles of 91, 92, 94 and 175°]", "Sb": "6 Y (2 at 2.96 and 4 at 2.97 Å) [octahedron, angles 86 to 94°]", "P": "6 Y at 2.83 Å", "S1": "6 Y (4 at 2.92 and 2 at 2.93 Å)", "S2": "6 Y (4 at 2.78 and 2 at 2.79 Å)"}, "shortest_distances_of_other_pairs_Å": {"Y–Y": 3.81}, "lowest_mixture_of_other_formulas": [{"formula": "Y3PS2", "space_group": "Immm", "share_of_atoms": 0.75, "formation_energy_eV_per_atom": -2.194, "structure_is_from": "Alexandria"}, {"formula": "YSb", "space_group": "Fm-3m", "share_of_atoms": 0.25, "formation_energy_eV_per_atom": -1.399, "structure_is_from": "the Materials Project"}], "energy_above_that_mixture_meV_per_atom": 65}, "structure": {"cell": {"a": 6.996, "b": 4.059, "c": 7.101, "beta": 109.48}, "sites": [["Y", "2m", 0.2496, 0, 0.7351], ["Y", "2n", 0.2618, 0.5, 0.2705], ["Sb", "1a", 0, 0, 0], ["P", "1f", 0, 0.5, 0.5], ["S", "1e", 0.5, 0.5, 0], ["S", "1g", 0.5, 0, 0.5]], "relaxed_in": "r²SCAN", "before_relaxation": {"source": "a calculated one from the Alexandria database", "space_group": "P2/m", "cell": {"a": 7.003, "b": 4.065, "c": 7.121, "beta": 109.52}, "sites": [["Y", "2m", 0.2503, 0, 0.7347], ["Y", "2n", 0.263, 0.5, 0.2724], ["Sb", "1a", 0, 0, 0], ["P", "1f", 0, 0.5, 0.5], ["S", "1e", 0.5, 0.5, 0], ["S", "1g", 0.5, 0, 0.5]]}}, "notes_on_the_results": {"notes": ["Through its 2 P and 3 S, Y1 shares edges with 8 Y, and corners with 9 Y (Y–P/S–Y 93 to 180°). Through its 1 P and 3 S, Y2 shares edges with 5 Y, and corners with 10 Y (Y–S/P–Y 93 to 180°). That count leaves out Sb.", "The formation energy is relative to hcp Y (ferromagnetic in r²SCAN, unlike the real metal; the moments lower that metal by about 40 meV per Y atom), rhombohedral Sb, black P (measured enthalpies usually start from red P or else from white P, which lies higher) and orthorhombic S₈.", "No lower state came from starting with parallel spins."]}, "run_times": {"relaxation_and_ground_state": ["The learned potential PET-MAD, first guess at the structure, which DFT may not use (8 atoms): 14 s on 4 vCPUs (AMD EPYC).", "r²SCAN single point, 4 runs (8 atoms): from 14 s (168 k-points, light settings) to 28 s (54 k-points, spin-polarised) on 4 vCPUs (Intel Xeon), summing to 91 s.", "r²SCAN single point (8 atoms, 432 k-points): 6 s on 16 vCPUs (AMD EPYC).", "r²SCAN relaxation (8 atoms, 224 k-points, 5 steps): 7 s on 16 vCPUs (AMD EPYC).", "r²SCAN single point with band energies (8 atoms, 240 k-points, bands at 298 k-points): 7 s on 16 vCPUs (AMD EPYC).", "r²SCAN single point with density of states (8 atoms, 96 k-points, 768-point k-mesh for the density of states): 8 s on 16 vCPUs (AMD EPYC).", "r²SCAN+SOC single point with density of states (8 atoms, 96 k-points, 768-point k-mesh for the density of states): 48 s on 16 vCPUs (Intel Xeon).", "Together these used 27 vCPU-minutes."]}}